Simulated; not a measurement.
{"formula": "Ag4Au2Sn3", "space_group": "C2/m", "property": "relaxed structure and formation energy", "method": {"name": "r²SCAN", "program": "dft", "known_error": "On alloys and other crystals with few anions or none in our tests, it missed measured formation enthalpies by 0.05 eV per atom and volumes by 1.5% on average. Its competing phases and elements may have used any of our builds. Put on one zero, their energies agreed within 0.13 meV per atom in nine of ten, but about one magnetic run in fifty ended in another state."}, "notes": ["The values with spin–orbit coupling rest on a further run, with no atom moved. All the others leave it out.", "The hull is built from a list of measured and predicted phases of these elements, in the same method. Most of those were relaxed by a learned potential and then loosely by DFT, which in a few left the potential's cell as it was.", "In our tests the cohesive energies of 22 transition metals missed by 0.4 eV per atom on average, and a compound carries its elements' errors in proportion.", "The states at the Fermi level are averaged over about 0.1 eV.", "A label such as Ag1 counts that element's sites, in the structure's order.", "The formation energy is relative to fcc Ag, fcc Au and grey Sn.", "Our list of phases has no other structure of this formula, so none was compared.", "r²SCAN puts grey tin, the reference for Sn, about 0.1 eV per atom too far below white tin, the metal (against the real difference in Mehl et al., arXiv:2010.07168). So a metal's formation energy can be about 0.1 eV too high for each Sn atom, as our fit to measured intermetallics also finds, with a wide scatter. That changes its energy above the hull only where elemental Sn is a competing phase."], "values": {"formation_energy_eV_per_atom": -0.016, "energy_above_hull_meV_per_atom": 48, "cohesive_energy_eV_per_atom": 3.14, "band_gap_eV": 0.0, "states_at_fermi_level_per_eV_per_atom": 0.28, "unenhanced_sommerfeld_coefficient_mJ_per_K2_per_mol_of_atoms": 0.67, "density_g_per_cm3": 10.42, "volume_Å3_per_atom": 20.92, "magnetic_order": "none", "formation_energy_with_spin_orbit_eV_per_atom": -0.017, "band_gap_with_spin_orbit_eV": 0.0, "states_at_fermi_level_with_spin_orbit_per_eV_per_atom": 0.29, "dimensions_of_bonding": 3, "is_polar": false, "nearest_neighbours_Å": {"Au–Sn": 2.8, "Ag–Sn": 2.84, "Ag–Au": 2.86}, "neighbours": {"Ag1": "3 Au (2 at 2.86 and 1 at 3.02 Å), 4 Sn (1 at 2.86, 1 at 2.98 and 2 at 3.07 Å) and 3 Ag (2 at 2.95 and 1 at 3.01 Å)", "Ag2": "4 Sn (2 at 2.84, 1 at 2.87 and 1 at 3.11 Å), 6 Ag at 2.95 to 3.05 Å and 1 Au at 3.01 Å", "Au": "5 Sn (2 at 2.80, 2 at 2.84 and 1 at 3.29 Å) and 4 Ag (2 at 2.86, 1 at 3.01 and 1 at 3.02 Å)", "Sn1": "8 Ag (4 at 2.84, 2 at 2.86 and 2 at 2.87 Å) and 2 Au at 3.29 Å", "Sn2": "4 Au (2 at 2.80 and 2 at 2.84 Å), 4 Ag (1 at 2.98, 2 at 3.07 and 1 at 3.11 Å) and 2 Sn at 3.48 Å"}, "shortest_distances_of_other_pairs_Å": {"Au–Au": 3.85}, "lowest_mixture_of_other_formulas": [{"formula": "Au2Sn3", "space_group": "Pnma", "share_of_atoms": 0.556, "formation_energy_eV_per_atom": -0.115, "structure_is_from": "our own calculations"}, {"formula": "Ag", "share_of_atoms": 0.444}], "energy_above_that_mixture_meV_per_atom": 48}, "structure": {"cell": {"a": 8.443, "b": 4.789, "c": 10.118, "beta": 113.03}, "sites": [["Ag", "4i", 0.0952, 0, 0.7581], ["Ag", "4i", 0.3614, 0, 0.0613], ["Au", "4i", 0.2901, 0, 0.3309], ["Sn", "2a", 0, 0, 0], ["Sn", "4i", 0.3574, 0, 0.6285]], "relaxed_in": "r²SCAN", "before_relaxation": {"source": "a calculated one from the Alexandria database", "space_group": "P-1", "cell": {"a": 5.081, "b": 5.13, "c": 8.519, "alpha": 76.62, "beta": 81.42, "gamma": 60.43}, "sites": [["Ag", "2i", 0.0018, 0.5536, 0.3127], ["Ag", "2i", 0.3322, 0.3285, 0.004], ["Au", "2i", 0.3322, 0.7676, 0.7027], ["Sn", "1a", 0, 0, 0], ["Sn", "2i", 0.3329, 0.8722, 0.3583]]}}, "notes_on_the_results": {"notes": ["DFT reaches this structure both by itself and after a learned potential has taken the relaxation's first steps. No distortion of lower symmetry was looked for, except any that an order of spins or orbitals brings, so the crystal may be unstable against one.", "The crystal's relaxation began in space group P-1 with 9 atoms in the primitive cell, and ended within 0.03 Å of the higher symmetry of space group C2/m.", "No lower state came from starting with parallel spins."]}, "run_times": {"relaxation_and_ground_state": ["The learned potential PET-MAD, first guess at the structure, which DFT may not use (9 atoms): 12 s on 4 vCPUs (Intel Xeon).", "r²SCAN single point, 2 runs (9 atoms, 60 k-points, spin-polarised): 15 to 16 s each on 4 vCPUs (AMD EPYC).", "r²SCAN single point, 3 runs (9 atoms, 192 k-points, light settings): from 7 s to 14 s (spin-polarised) on 16 vCPUs (AMD EPYC), summing to 31 s.", "r²SCAN relaxation, 6 runs (9 atoms): from 16 s (108 k-points, 5 steps) to 52 s (252 k-points, 14 steps) on 16 vCPUs (AMD EPYC), summing to 2.8 min.", "r²SCAN single point with band energies (9 atoms, 256 k-points, bands at 622 k-points): 37 s on 16 vCPUs (Intel Xeon).", "r²SCAN single point with density of states (9 atoms, 108 k-points, 864-point k-mesh for the density of states): 9 s on 16 vCPUs (AMD EPYC).", "r²SCAN+SOC single point with density of states (9 atoms, 108 k-points, 864-point k-mesh for the density of states): 58 s on 16 vCPUs (AMD EPYC).", "Together these used 83 vCPU-minutes."]}}